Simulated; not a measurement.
{"formula": "Zr2CoPdZn", "space_group": "P2_1/m", "property": "Bader charges", "method": {"name": "r²SCAN, with Bader's analysis of the density", "program": "our DFT code", "known_error": "In our tests on over 100 crystals, our DFT code's and VASP's mean charges of an element differed by 0.01 e in the median, and by about 0.3 e at most, in perchlorates, where our DFT code's match a calculation with all the electrons."}, "notes": ["A Bader charge is not an oxidation state: in a salt it's usually smaller, and in an alloy it also counts how the atoms share the space.", "Our own script averages the atoms' charges, and gives any maximum of the density on a bond between two like atoms of a non-metal or metalloid to those atoms.", "Electrons between the atoms, as in an electride, count as an atom's unless the density has a maximum there.", "The remaining notes are on the crystal's structure and ground state.", "r²SCAN puts the magnetic metals Cr, Fe and Co too low in energy beside many of their compounds, so one that has been made can seem unstable, most of all where that element is among its competing phases."], "caution": "The crystal's structure or ground state is in some doubt; see the notes after the results.", "values": {"mean_charges_e": {"Zr": 1.49, "Co": -1.23, "Pd": -1.56, "Zn": -0.19}, "mean_basin_volumes_Å3": {"Zr": 14.7, "Co": 16.4, "Pd": 23.5, "Zn": 15.3}}, "structure": {"cell": {"a": 6.301, "b": 4.021, "c": 7.112, "beta": 109.89}, "sites": [["Zr", "2e", 0.0291, 0.25, 0.2156], ["Zr", "2e", 0.6432, 0.25, 0.388], ["Co", "2e", 0.091, 0.25, 0.6049], ["Pd", "2e", 0.6799, 0.25, 0.8036], ["Zn", "2e", 0.3459, 0.25, 0.949]], "relaxed_in": "r²SCAN", "starting_structure": "a calculated one from the Alexandria database"}, "ground_state": {"method": "r²SCAN", "program": "our DFT code", "energy_above_hull_meV_per_atom": 69, "magnetic_order": "antiferromagnetic", "kind_of_order_is_decided_in_this_method": false}, "notes_on_the_results": {"notes": ["The remaining notes are on the crystal's structure and ground state.", "The magnetic order is undecided, since the lowest states are too close to rank with confidence. DFT often gives a metal weak moments that the real one lacks, so this one's may not be real."]}, "run_times": {"this_property": ["Our DFT code, r²SCAN single point with Bader charges, 2 runs (20 atoms, 280 k-points, spin-polarised): 1.7 to 2.5 min each on 16 vCPUs (AMD EPYC)."]}}